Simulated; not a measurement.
{"formula": "Sr6Bi2Al12O27", "space_group": "R3", "property": "electric field gradients and quadrupole couplings", "method": {"name": "r²SCAN", "program": "dft", "known_error": "In our tests on 74 crystals, 83 quadrupole couplings of various elements lay typically 10% from the measured ones, and within 25% four times in five, though small ones can be far off."}, "notes": ["The gradients are for atoms at rest. Vzz is the tensor's principal value of largest size. A coupling is the size of eQVzz/h, for the isotope's tabulated quadrupole moment Q (Stone, IAEA, INDC(NDS)-0833, 2021, and for Bi arXiv:2503.19488). A site's number counts its element's sites in the structure's order. The gradients are calculated with harder PAW data than usual, which can change the gradients at elements other than Bi by about a tenth.", "Spin–orbit coupling is left out, which can move the gradients at and beside Bi. In our tests it moved some heavy elements' by next to nothing, and Bi's in Bi₂Se₃ by over half.", "The remaining notes are on the crystal's structure and ground state.", "With spin–orbit coupling a gap in r²SCAN is usually too narrow, so it needn't be nearer the real one than the gap without."], "caution": "Some of these results are doubtful; see the notes after them.", "values": {"sites": {"Sr1": {"Vzz_1e21_V_per_m2": -5.68, "asymmetry": 0.14, "isotope": "87Sr", "quadrupole_coupling_size_MHz": 41.9, "highest_NQR_line_MHz": 6.97}, "Sr2": {"Vzz_1e21_V_per_m2": 3.23, "asymmetry": 0.92, "isotope": "87Sr", "quadrupole_coupling_size_MHz": 23.8, "highest_NQR_line_MHz": 3.68}, "Bi1": {"Vzz_1e21_V_per_m2": -58.3, "asymmetry": 0.0, "Vzz_axis": "along c", "isotope": "209Bi", "quadrupole_coupling_size_MHz": 595, "highest_NQR_line_MHz": 99.1}, "Bi2": {"Vzz_1e21_V_per_m2": -62.3, "asymmetry": 0.0, "Vzz_axis": "along c", "isotope": "209Bi", "quadrupole_coupling_size_MHz": 636, "highest_NQR_line_MHz": 106}, "Al1": {"Vzz_1e21_V_per_m2": 1.09, "asymmetry": 0.94, "isotope": "27Al", "quadrupole_coupling_size_MHz": 3.88, "highest_NQR_line_MHz": 1.04}, "Al2": {"Vzz_1e21_V_per_m2": -1.17, "asymmetry": 0.76, "isotope": "27Al", "quadrupole_coupling_size_MHz": 4.15, "highest_NQR_line_MHz": 1.14}, "Al3": {"Vzz_1e21_V_per_m2": -0.85, "asymmetry": 0.75, "isotope": "27Al", "quadrupole_coupling_size_MHz": 3.03, "highest_NQR_line_MHz": 0.834}, "Al4": {"Vzz_1e21_V_per_m2": -1.04, "asymmetry": 0.78, "isotope": "27Al", "quadrupole_coupling_size_MHz": 3.7, "highest_NQR_line_MHz": 1.01}, "O1": {"Vzz_1e21_V_per_m2": -2.48, "asymmetry": 0.92, "isotope": "17O", "quadrupole_coupling_size_MHz": 1.54, "highest_NQR_line_MHz": 0.412}, "O2": {"Vzz_1e21_V_per_m2": 2.35, "asymmetry": 0.59, "isotope": "17O", "quadrupole_coupling_size_MHz": 1.46, "highest_NQR_line_MHz": 0.412}, "O3": {"Vzz_1e21_V_per_m2": 2.25, "asymmetry": 0.55, "isotope": "17O", "quadrupole_coupling_size_MHz": 1.39, "highest_NQR_line_MHz": 0.396}, "O4": {"Vzz_1e21_V_per_m2": 2.42, "asymmetry": 0.72, "isotope": "17O", "quadrupole_coupling_size_MHz": 1.5, "highest_NQR_line_MHz": 0.415}, "O5": {"Vzz_1e21_V_per_m2": 2.4, "asymmetry": 0.56, "isotope": "17O", "quadrupole_coupling_size_MHz": 1.49, "highest_NQR_line_MHz": 0.423}, "O6": {"Vzz_1e21_V_per_m2": -5.61, "asymmetry": 0.73, "isotope": "17O", "quadrupole_coupling_size_MHz": 3.47, "highest_NQR_line_MHz": 0.96}, "O7": {"Vzz_1e21_V_per_m2": 2.26, "asymmetry": 0.71, "isotope": "17O", "quadrupole_coupling_size_MHz": 1.4, "highest_NQR_line_MHz": 0.388}, "O8": {"Vzz_1e21_V_per_m2": 2.29, "asymmetry": 0.8, "isotope": "17O", "quadrupole_coupling_size_MHz": 1.42, "highest_NQR_line_MHz": 0.387}, "O9": {"Vzz_1e21_V_per_m2": 2.45, "asymmetry": 0.12, "isotope": "17O", "quadrupole_coupling_size_MHz": 1.52, "highest_NQR_line_MHz": 0.454}}}, "structure": {"cell": {"a": 17.777, "c": 7.138}, "sites": [["Sr", "9b", 0.0815, 0.5201, 0], ["Sr", "9b", 0.1923, 0.7762, 0.8184], ["Bi", "3a", 0, 0, 0.0124], ["Bi", "3a", 0, 0, 0.4345], ["Al", "9b", 0.0202, 0.2809, 0.9578], ["Al", "9b", 0.0721, 0.686, 0.1866], ["Al", "9b", 0.0775, 0.878, 0.7805], ["Al", "9b", 0.1959, 0.0772, 0.7059], ["O", "9b", 0.0138, 0.7322, 0.2828], ["O", "9b", 0.0287, 0.1475, 0.6342], ["O", "9b", 0.0554, 0.593, 0.3053], ["O", "9b", 0.062, 0.3841, 0.8606], ["O", "9b", 0.0765, 0.5147, 0.6252], ["O", "9b", 0.0912, 0.0027, 0.2268], ["O", "9b", 0.1303, 0.391, 0.5082], ["O", "9b", 0.1499, 0.1226, 0.8608], ["O", "9b", 0.1836, 0.7649, 0.1881]], "relaxed_in": "r²SCAN", "starting_structure": "a calculated one from the Materials Project"}, "ground_state": {"method": "r²SCAN", "program": "dft", "energy_above_hull_meV_per_atom": 0, "magnetic_order": "none"}, "notes_on_the_results": {"notes": ["By Löwdin's projections, Bi1's p orbital along the axis of Vzz holds 0.66 electrons, and the two across it 0.51 each on average; Bi2's p orbital along the axis of Vzz holds 0.68 electrons, and the two across it 0.51 each on average. These counts move charge from anions to cations, so they compare only between sites with like neighbours, and to about 0.03 electron. In our tests an imbalance of under 0.2 electron followed the gradient poorly.", "Where the asymmetry is near 1, Vzz's sign and axis say little.", "The remaining notes are on the crystal's structure and ground state.", "The ground state's band edges weren't searched for again with spin–orbit coupling, so its gap with that may be too wide.", "Without spin–orbit coupling, a wide gap in r²SCAN of an oxide of Bi is typically within about 10% of the measured edge of absorption."]}, "run_times": {"this_property": ["r²SCAN single point with electric field gradients (47 atoms, 112 k-points, 800 eV cutoff): 84 s on 16 vCPUs (AMD EPYC).", "r²SCAN single point (47 atoms, 112 k-points): 61 s on 16 vCPUs (AMD EPYC).", "Together these used 39 vCPU-minutes."]}}